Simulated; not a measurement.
{"formula": "ScRh", "space_group": "Pm-3m", "property": "an error bar on a formation energy", "method": {"name": "BEEF-vdW's ensemble, starting from the crystal as relaxed in r²SCAN", "program": "VASP 6.6.1", "settings": {"compare": "elements"}, "run_in": "BEEF-vdW", "as_run": ["Energies in BEEF-vdW, by VASP. Each spread is one standard deviation over its ensemble of functionals, with the structures and densities held.", "The crystal was relaxed again in BEEF-vdW, without spin, as its ground state had no moments, and its volume grew by 2.7%."], "by_quantity": ["formation energy: BEEF-vdW, with its ensemble's spread"], "in_general": "The crystal, its elements and competing phases are relaxed in BEEF-vdW, a trained functional with an ensemble of variants (Wellendorff et al., 2012). Of our 124 nonmagnetic compounds, 65% had a measured enthalpy within one spread. BEEF-vdW's formation enthalpies were 0.18 eV per atom too shallow for insulators, 0.12 for carbides, nitrides and borides, and about right for intermetallics. The spread misses errors that all variants share, as in NiO. VASP gives the energies, their parts, forces and stresses, and ASE makes the ensemble's members from the parts. Our own scripts step the structures to their minima, take differences between phases, and work out the members' spread and shares."}, "notes": ["Energies in BEEF-vdW, by VASP. Each spread is one standard deviation over its ensemble of functionals, with the structures and densities held.", "It wasn't set against any competing phase."], "structure": {"cell": {"a": 3.21}, "sites": [["Sc", "1a", 0, 0, 0], ["Rh", "1b", 0.5, 0.5, 0.5]], "relaxed_in": "r²SCAN", "starting_structure": "a measured one from the Crystallography Open Database"}, "values": {"formation_energy_in_BEEF-vdW_in_eV_per_atom": -1.032, "spread_of_the_formation_energy_over_BEEF-vdW's_ensemble_in_eV_per_atom": 0.112}, "notes_on_the_results": {"notes": ["The crystal was relaxed again in BEEF-vdW, without spin, as its ground state had no moments, and its volume grew by 2.7%.", "Formation energy: −1.032 eV per atom, with a spread of 0.112, from hcp Sc (space group P6_3/mmc, ferromagnetic in BEEF-vdW, unlike the real metal) and fcc Rh (space group Fm-3m)."], "on_the_method": {"uncertainty_of_the_calculation": {"formation energy": "0.11 eV per atom"}}}, "run_times": {"this_calculation": ["VASP, BEEF-vdW single point (2 atoms, 128 k-points, light settings): 11 s on 16 vCPUs (AMD EPYC).", "The learned potential PET-OMat, finite-difference Hessian to precondition DFT's relaxation, 2 runs (2 atoms): 7 to 9 s each on 4 vCPUs (AMD EPYC).", "VASP, BEEF-vdW relaxation, 2 runs (2 atoms, 3 steps): 39 s (1,372 k-points) and 53 s (3,456 k-points) on 16 vCPUs.", "VASP, BEEF-vdW single point with its error ensemble, 3 runs: from 18 s (2 atoms, 3,456 k-points) to 95 s (2 atoms, 2,560 k-points, spin-polarised) on 16 vCPUs (AMD EPYC), summing to 2.4 min.", "Together these used 66 vCPU-minutes."]}}